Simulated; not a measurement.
{"formula": "CsLiHgTe2", "space_group": "I-4m2", "property": "point defect", "of": {"defect": "Hg vacancy"}, "method": {"name": "HSE06 supercell at one k-point, with the atoms held where r²SCAN+rVV10 left them after a search in PBEsol, and corrected for its size", "program": "VASP 6.6.1, with our DFT code for the band gap and the permittivities, and pydefect 0.10.1 for the correction", "known_error": "This sort of defect wasn't checked systematically, but donors' levels deeper than 0.1 eV were 0.3 eV from measured ones on average, and anion vacancies' 0.5 eV; it binds localised holes less deeply than our study in r²SCAN, by up to 2 eV in the widest gaps."}, "notes": ["Charges from +4 to −2 were calculated, in a supercell of 50 atoms whose images lie 10.7 Å apart. There, at one mean-value k-point, away from Γ, VASP relaxed 26 defect structures with PBEsol, and then, with r²SCAN+rVV10, the best at each charge that the defect held. A relaxation stops, often at its first step in the second functional, once it is predicted to gain under 4 meV more in the first or 8 meV in the second, and that gain is counted. One that runs out of steps may have up to 50 meV left. The size correction (after Kumagai and Oba) uses a static permittivity of 10.1 to 13.8 by axis.", "The remaining notes are on the crystal's structure and ground state.", "Without spin–orbit coupling, a narrow gap in r²SCAN+rVV10 of a compound of Sb, Te, Hg or Tl can be too wide as well as too narrow.", "With spin–orbit coupling a gap in r²SCAN+rVV10 is usually too narrow, so it needn't be nearer the real one than the gap without."], "caution": "Some of these results are doubtful; see the notes after them.", "structure": {"cell": {"a": 4.621, "c": 15.528}, "sites": [["Cs", "2a", 0, 0, 0], ["Li", "2c", 0, 0.5, 0.25], ["Hg", "2d", 0, 0.5, 0.75], ["Te", "4e", 0, 0, 0.3593]], "relaxed_in": "r²SCAN+rVV10", "starting_structure": "a guess, made by putting other elements into another crystal's structure, and relaxing or resizing it with learned potentials"}, "values": {"host_band_gap_eV": 1.5, "stable_charges": [2, 0, -2], "further_charges_may_be_stable": true, "transition_levels": [{"charges": "+2/0", "above_valence_band_eV": 0.27, "below_conduction_band_eV": 1.23}, {"charges": "0/-2", "above_valence_band_eV": null, "below_conduction_band_eV": null}]}, "ground_state": {"method": "r²SCAN+rVV10", "program": "our DFT code", "energy_above_hull_meV_per_atom": 0, "magnetic_order": "none"}, "notes_on_the_results": {"notes": ["VASP then ran HSE06 on five of the defect's structures and on the perfect cell, with the atoms held. Those are the states that were stable in r²SCAN or might become so. The valence-band top is the perfect cell's highest level, moved by r²SCAN's step from its k-point to the true top, and the gap of 1.5 eV is HSE06's by our DFT code. These values leave out spin–orbit coupling, which narrows the ground state's gap by 0.22 eV.", "A hybrid can put a charge's structures and spins in another order than r²SCAN+rVV10 does, and tends to favour bonds between anions. So any other one that r²SCAN+rVV10 had relaxed was to be repeated too, if by r²SCAN+rVV10's differences of energy it would come within 0.2 eV of being stable in HSE06, within 0.5 eV at a charge that HSE06 hadn't yet run, or within 0.8 eV where it has more such bonds than r²SCAN+rVV10's choice. That added two runs, at a charge of +2 and +1, but none of them changes the stable states. Two further states at a charge of +3 and +1 were left out, since r²SCAN+rVV10 holds their carriers only loosely. One of them may be stable all the same.", "As the Fermi level rises through the gap, the defect's charge goes from +2 to 0, then −2. (+2/0) lies 0.27 eV above the valence-band top and 1.23 eV below the conduction-band bottom. It takes more than one electron at once, and there the charge +1 lies at most 0.27 eV higher (which is what a free hole adds to the charge of 0), so the size of any negative U isn't known.", "At a charge of −2, its 4 nearest Te (at first 2.87 Å away) move by under 0.05 Å on average, and its 4 nearest Li (at first 3.27 Å away) move about 0.2 Å inwards. At a charge of 0, one Te atom nearby moves 1.0 Å towards the site, and then has 2 Li at 2.75 to 2.91 Å, 1 Te at 2.82 Å and 1 Hg at 2.99 Å, while one other Te atom moves 0.9 Å towards the site. At a charge of +2, one Te atom nearby moves 3.4 Å, into the empty site, and then has 3 Te at 2.89 to 2.99 Å and 2 Li at 3.19 Å.", "At a charge of 0 or above, the vacancy's holes can bond the anions around it in many ways. So further starting structures brought those anions together, or moved one towards the empty site. The most promising new structures, if any, were also relaxed in r²SCAN+rVV10, and count where it finds them clearly lower. A still lower one isn't ruled out. That near the valence-band top, and at so high a charge, (+2/0) may not lie in the gap at all, given the error of the correction for the cell's size.", "At a charge of +2 it has in effect become Te on Hg's site beside a vacancy of Te. No barrier to that change was calculated, so a plain vacancy may persist, with other levels. Only the nearest neighbours are listed, so longer bonds may be left out.", "The study in r²SCAN has these doubts, which the hybrid hasn't tested. With the Fermi level at the conduction-band bottom, Li on Hg's site and a distant vacancy of Li together cost 0.6 eV less, so there this vacancy may turn into such a pair.", "Separate calculations, on this crystal or similar ones, suggest that, at a charge of −2, the vacancy may have a lower structure than this search found, in which an atom of another element has left its own site for the empty one. So the values that this is estimated to change most aren't given, and others may be off by some tenths of an eV. The other values and notes are for the structures that were found, which may persist behind a barrier that wasn't calculated.", "The remaining notes are on the crystal's structure and ground state.", "Learned potentials relaxed some other structures of this formula and put them higher, and DFT didn't calculate them, so one may still be lower."]}, "run_times": {"this_property": ["Our DFT code, r²SCAN single point, 2 runs (5 atoms): 5 s (75 k-points) and 7 s (243 k-points) on 4 vCPUs (Intel Xeon).", "Our DFT code, r²SCAN single point with band energies, 3 runs (5 atoms): from 9 s (75 k-points, bands at 3 k-points) to 16 s (75 k-points, bands at 54 k-points) on 4 vCPUs (Intel Xeon), summing to 36 s.", "Our DFT code, HSE06 single point (5 atoms, 147 k-points): 51 s on 16 vCPUs (Intel Xeon).", "Our DFT code, r²SCAN DFPT Γ-point phonons, permittivity and Born charges with their ground state (5 atoms, 147 k-points, 588-point k-mesh for the density and further k-points of its own for the field's response): 61 s on 16 vCPUs (Intel Xeon).", "pydefect, finite-size charge corrections, 42 runs: 2 to 5 s each on 4 vCPUs, summing to 1.7 min.", "Its runs, timed or not, include those on the perfect crystal, and the semilocal search for the defect's structures."]}}